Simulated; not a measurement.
{"material": "amorphous SiO₂/largely crystalline HfO₂ with an oxide layer of 75% Y and 25% Li", "family": "dipole layers between amorphous silica and largely crystalline hafnia", "design": {"dopant": "Li", "codopant": "Y", "share": 75}, "added_cations_1e14_per_cm2": {"Li": 1.81, "Y": 5.44}, "method": "Learned potentials made this structure. NEP89 quenched the two films, and PET-MAD relaxed them, and then, with every mass set to 25 u, melted the middle of the stack at 5000 K, held it at 3200 K for 4.5 ps, cooled it to 1400 K in 9 ps and then to 100 K, and relaxed it. r²SCAN at 500 eV (PAW, Γ point, dipole correction) then relaxed it for up to 12 steps, towards 0.12 eV/Å. Atoms tagged 0 stayed where the potentials put them, and those tagged 2 moved as one body. The undoped stacks' and crystalline oxides' values were calculated beforehand in the DFT code, with the same PAW files. A threshold shift is the vacuum step of a blank, which is the same stack with a layer of HfO₂, less this stack's.", "check_against_measurements": "This method missed its check: for six elements, differences between mean shifts were 0.32 V off, where 0.25 was allowed and predicting no change gives 0.44. That supports a large change's direction, and not its size. The other quantities are unchecked. No measured shift was compared for Li. Measured with Y alone, in other stacks: −0.14 V for 0.1 nm of its oxide, and −0.22 V for 0.7 nm (Zheng et al., IEEE Transactions on Electron Devices, 2022).", "limits": "There is no silicon channel, gate metal or fixed charge, and the layer was put at the interface by hand. The potentials have no explicit long-range electrostatics. PET-MAD's energies favour large dipoles more than r²SCAN's do, so it probably exaggerates differences between layers. The slab's free faces can set its gap. The melt's height is fixed by an assumed volume for each oxide, which the added thickness mostly repeats.", "note": "This is one small glass. Its step scatters from glass to glass by 0.6 to 1.2 V, depending on the layer, so only the mean of many is a prediction. A state's shares are as the DFT code divides it among the atoms, and another division would give other shares.", "zero_of_the_shifts": "The blank only adds HfO₂ to HfO₂, which should shift nothing, yet its vacuum step lies 0.26 ± 0.05 V from that of the stack with no layer, for an unknown cause. So the zero of these shifts is unsure by about that much, and those from the blank were mostly more negative than the measured ones.", "threshold_shift_of_all_cells_V": {"mean": -0.529, "standard_error": 0.073, "cells": 128, "mean_from_the_stack_with_no_layer": -0.265}, "r2SCAN": {"vacuum_step_hafnia_less_silica_eV": -1.41, "slab_gap_eV": 4.089, "highest_filled_state_shares": {"O": 0.95, "Si": 0.03, "Hf": 0.0, "Y": 0.02, "Li": 0.0}, "lowest_empty_state_shares": {"O": 0.41, "Si": 0.0, "Hf": 0.58, "Y": 0.0, "Li": 0.0}, "threshold_shift_V": 0.144, "largest_force_left_eV_per_angstrom": 0.4, "dopants": {"Li": {"effective_coordination_number": 2.99, "oxygen_bond_angstrom": 1.962, "share_of_its_oxygens_on_Si": 0.67, "share_of_its_oxygens_on_Hf": 0.5}, "Y": {"effective_coordination_number": 4.75, "oxygen_bond_angstrom": 2.239, "share_of_its_oxygens_on_Si": 0.69, "share_of_its_oxygens_on_Hf": 0.42}}, "Si_O_Si_bridges": 39, "oxygens_on_one_Si": 18, "O_O_bonds": 0}, "structure_from_the_learned_potentials": {"cell_angstrom": [10.5, 10.5, 29.0], "elements": "O O Si O O O O O O Si Si O Si Si Si O O O Si O O O Si O O O Si Si O O Si O O O Si O Si O O Si O O O O O Si O Si O Si Si O O Si Si Si O O O O O Si O O O O Si Si O O O O Hf O O Hf Hf O O Hf O O O Hf O O O O O O O O O Hf O O O Hf Hf O O Hf O Hf O O Hf O Hf O Hf O O O Hf O Hf Hf O O O O O Hf Hf O Hf Hf Hf Hf O O O O O O Hf O O O O Hf O O Y O Li Y O O Y Y O O O O Y O O O Li Y", "tags": "011110111000001011111011111000010110111000100010011000110110111011010101211221211111222112112222112221111222212121111222221121121111112211222222111111111111111111", "positions_angstrom": [[4.499, 5.243, 8.164], [1.575, 2.343, 10.082], [5.057, 4.874, 12.506], [0.274, 5.159, 10.926], [3.571, 7.808, 12.037], [5.368, 9.921, 7.994], [6.44, 5.703, 12.402], [7.564, 1.406, 12.293], [8.231, 8.646, 9.182], [0.792, 3.009, 8.815], [7.914, 2.068, 6.54], [8.447, 5.785, 8.674], [2.76, 0.124, 5.8], [0.438, 2.083, 6.03], [8.811, 7.198, 9.474], [2.792, 8.955, 5.386], [1.86, 8.356, 13.972], [6.264, 1.024, 9.967], [0.982, 6.519, 10.314], [8.374, 6.935, 11.039], [10.352, 2.906, 11.971], [0.823, 3.657, 5.645], [4.389, 8.407, 10.787], [7.655, 0.955, 15.068], [5.603, 7.889, 13.992], [8.255, 4.334, 11.321], [1.433, 1.257, 14.068], [3.788, 9.513, 8.187], [1.086, 4.467, 8.096], [6.609, 2.054, 5.535], [2.963, 7.455, 6.217], [4.907, 7.222, 9.82], [4.731, 3.863, 5.91], [4.953, 3.294, 12.808], [4.05, 5.852, 9.634], [4.02, 1.155, 5.381], [2.162, 7.347, 12.766], [1.081, 7.563, 11.546], [5.742, 9.041, 11.488], [8.201, 5.135, 7.216], [9.337, 1.757, 5.787], [6.716, 5.608, 6.648], [1.54, 0.937, 12.459], [8.079, 3.522, 7.244], [2.84, 0.066, 7.419], [6.01, 0.874, 8.41], [4.363, 5.008, 11.002], [5.057, 2.26, 6.068], [9.622, 5.495, 6.446], [0.644, 1.586, 11.271], [9.718, 3.924, 10.848], [3.342, 8.028, 7.694], [1.396, 0.926, 5.34], [5.08, 5.308, 6.635], [1.439, 5.77, 16.624], [8.017, 5.769, 12.102], [7.493, 1.018, 7.731], [10.078, 0.571, 10.684], [4.508, 5.427, 14.024], [1.676, 6.366, 6.234], [2.448, 6.172, 9.703], [6.12, 9.024, 13.066], [9.774, 3.216, 9.414], [4.261, 6.503, 5.837], [3.607, 9.472, 9.831], [10.454, 7.184, 9.273], [0.707, 5.04, 6.584], [7.309, 0.56, 13.581], [0.707, 1.94, 7.612], [2.895, 0.953, 14.76], [5.08, 1.998, 7.68], [7.74, 9.461, 13.091], [9.125, 4.686, 22.121], [5.582, 10.467, 19.894], [3.737, 10.359, 17.871], [3.874, 2.1, 23.227], [7.374, 2.101, 23.229], [8.925, 8.055, 16.224], [5.623, 6.049, 23.602], [2.154, 8.802, 18.264], [2.0, 10.151, 19.911], [8.887, 6.869, 18.461], [0.506, 8.029, 19.181], [9.393, 8.906, 17.976], [0.37, 8.823, 21.845], [9.126, 3.244, 23.651], [3.873, 8.822, 21.842], [6.109, 7.216, 19.162], [7.174, 1.981, 17.805], [3.878, 6.101, 21.643], [4.758, 5.389, 17.395], [7.519, 4.68, 17.799], [7.368, 8.821, 21.844], [9.118, 9.935, 22.128], [7.372, 6.102, 21.643], [9.119, 0.801, 23.601], [4.564, 2.645, 18.872], [0.287, 6.075, 19.519], [5.621, 9.939, 22.132], [7.378, 3.572, 21.835], [2.123, 3.242, 23.645], [0.161, 1.143, 19.59], [0.331, 6.354, 15.564], [5.218, 6.674, 15.525], [9.223, 4.954, 20.096], [0.374, 6.103, 21.642], [5.626, 4.689, 22.12], [5.622, 0.804, 23.608], [0.37, 7.346, 23.232], [9.188, 10.011, 20.018], [3.872, 7.347, 23.231], [5.064, 8.53, 16.524], [9.118, 8.49, 23.656], [5.633, 4.813, 19.959], [8.77, 5.848, 16.434], [2.356, 4.583, 16.099], [7.445, 5.751, 19.484], [0.372, 2.099, 23.225], [2.121, 6.047, 23.598], [3.876, 3.571, 21.833], [2.122, 0.8, 23.598], [0.37, 0.852, 21.642], [6.99, 6.066, 15.648], [7.623, 0.83, 19.421], [7.368, 7.346, 23.232], [0.42, 5.097, 17.763], [3.583, 1.1, 19.52], [2.121, 9.934, 22.126], [5.516, 8.936, 18.447], [4.084, 6.016, 19.253], [2.216, 5.21, 19.818], [9.067, 2.185, 19.864], [3.769, 7.987, 19.23], [9.751, 0.578, 17.832], [3.879, 0.852, 21.644], [2.121, 8.49, 23.654], [5.775, 3.476, 17.594], [7.409, 9.633, 18.16], [7.369, 0.852, 21.645], [0.374, 3.572, 21.831], [5.619, 8.493, 23.66], [2.125, 4.686, 22.12], [9.122, 6.049, 23.6], [5.624, 3.246, 23.646], [4.632, 0.316, 15.735], [1.382, 2.874, 14.214], [1.951, 3.78, 18.318], [0.24, 4.727, 13.831], [5.677, 0.012, 13.725], [0.761, 9.198, 16.901], [0.025, 8.791, 14.892], [9.048, 1.973, 16.258], [4.969, 2.534, 16.021], [2.015, 5.794, 13.197], [8.965, 5.909, 13.384], [1.851, 2.145, 19.159], [3.511, 3.442, 14.594], [2.342, 6.878, 17.421], [9.318, 4.052, 15.634], [0.126, 0.584, 14.764], [6.004, 2.198, 11.517], [8.086, 10.342, 10.556]]}, "structure_after_r2SCAN": {"cell_angstrom": [10.5, 10.5, 29.0], "elements": "O O Si O O O O O O Si Si O Si Si Si O O O Si O O O Si O O O Si Si O O Si O O O Si O Si O O Si O O O O O Si O Si O Si Si O O Si Si Si O O O O O Si O O O O Si Si O O O O Hf O O Hf Hf O O Hf O O O Hf O O O O O O O O O Hf O O O Hf Hf O O Hf O Hf O O Hf O Hf O Hf O O O Hf O Hf Hf O O O O O Hf Hf O Hf Hf Hf Hf O O O O O O Hf O O O O Hf O O Y O Li Y O O Y Y O O O O Y O O O Li Y", "tags": "011110111000001011111011111000010110111000100010011000110110111011010101211221211111222112112222112221111222212121111222221121121111112211222222111111111111111111", "positions_angstrom": [[4.499, 5.243, 8.164], [1.692, 2.374, 10.008], [5.422, 5.012, 12.403], [0.47, 5.109, 11.05], [3.796, 7.826, 11.896], [5.368, 9.921, 7.994], [6.726, 5.973, 12.324], [7.986, 1.346, 12.097], [8.428, 8.579, 9.168], [0.792, 3.009, 8.815], [7.914, 2.068, 6.54], [8.447, 5.785, 8.674], [2.76, 0.124, 5.8], [0.438, 2.083, 6.03], [8.996, 7.13, 9.464], [2.792, 8.955, 5.386], [2.14, 8.505, 13.784], [6.336, 1.028, 9.951], [1.131, 6.464, 10.323], [8.795, 6.9, 11.079], [10.581, 2.77, 11.985], [0.823, 3.657, 5.645], [4.576, 8.465, 10.668], [8.018, 0.907, 14.883], [5.574, 8.096, 13.911], [8.548, 4.354, 11.665], [1.912, 1.286, 13.912], [3.788, 9.513, 8.187], [1.086, 4.467, 8.096], [6.609, 2.054, 5.535], [2.963, 7.455, 6.217], [5.024, 7.287, 9.661], [4.731, 3.863, 5.91], [5.511, 3.424, 12.677], [4.19, 5.89, 9.621], [4.02, 1.155, 5.381], [2.386, 7.453, 12.612], [1.233, 7.626, 11.444], [5.955, 9.059, 11.337], [8.201, 5.135, 7.216], [9.337, 1.757, 5.787], [6.716, 5.608, 6.648], [1.889, 0.879, 12.317], [8.079, 3.522, 7.244], [2.84, 0.066, 7.419], [6.01, 0.874, 8.41], [4.668, 5.086, 10.948], [5.057, 2.26, 6.068], [9.622, 5.495, 6.446], [0.893, 1.506, 11.203], [9.903, 3.864, 10.983], [3.342, 8.028, 7.694], [1.396, 0.926, 5.34], [5.08, 5.308, 6.635], [2.061, 5.958, 16.195], [8.321, 5.886, 12.236], [7.493, 1.018, 7.731], [10.35, 0.481, 10.59], [4.786, 5.501, 13.858], [1.676, 6.366, 6.234], [2.59, 6.099, 9.751], [6.292, 9.066, 12.923], [9.811, 3.238, 9.509], [4.261, 6.503, 5.837], [3.663, 9.511, 9.823], [10.615, 6.997, 9.198], [0.707, 5.04, 6.584], [7.657, 0.522, 13.388], [0.707, 1.94, 7.612], [3.365, 0.974, 14.625], [5.08, 1.998, 7.68], [7.942, 9.382, 12.986], [9.83, 4.635, 21.898], [6.221, 10.455, 19.682], [4.332, 10.416, 17.655], [4.579, 2.048, 23.003], [8.079, 2.049, 23.005], [9.334, 8.065, 16.055], [6.328, 5.997, 23.378], [2.822, 8.846, 17.85], [2.657, 10.149, 19.66], [9.573, 6.93, 18.382], [1.33, 7.961, 18.864], [9.997, 8.863, 17.83], [1.075, 8.771, 21.622], [9.831, 3.192, 23.427], [4.578, 8.77, 21.618], [6.705, 7.216, 19.137], [7.763, 2.079, 17.666], [4.583, 6.049, 21.419], [5.134, 5.351, 17.333], [8.022, 4.865, 17.458], [8.073, 8.769, 21.62], [9.823, 9.883, 21.905], [8.077, 6.05, 21.419], [9.824, 0.749, 23.377], [5.132, 2.682, 18.696], [0.95, 6.068, 19.303], [6.326, 9.887, 21.908], [8.083, 3.52, 21.611], [2.828, 3.19, 23.421], [0.834, 1.104, 19.359], [0.742, 6.388, 15.321], [5.238, 6.785, 15.439], [9.893, 4.884, 19.844], [1.079, 6.051, 21.418], [6.331, 4.637, 21.896], [6.327, 0.752, 23.384], [1.075, 7.294, 23.008], [9.902, 9.925, 19.788], [4.577, 7.295, 23.008], [5.647, 8.632, 16.408], [9.823, 8.438, 23.432], [6.389, 4.729, 19.743], [8.971, 5.953, 15.838], [2.9, 4.713, 15.641], [8.154, 5.762, 19.246], [1.077, 2.047, 23.001], [2.826, 5.995, 23.374], [4.581, 3.519, 21.609], [2.827, 0.748, 23.374], [1.075, 0.8, 21.418], [7.07, 6.18, 15.446], [8.32, 0.838, 19.172], [8.073, 7.294, 23.009], [1.419, 5.308, 17.563], [4.198, 1.107, 19.315], [2.826, 9.882, 21.902], [6.148, 8.908, 18.304], [4.794, 5.977, 19.228], [2.91, 5.182, 19.682], [9.76, 2.129, 19.776], [4.293, 7.867, 18.847], [10.166, 0.664, 17.675], [4.584, 0.8, 21.42], [2.826, 8.438, 23.43], [6.32, 3.548, 17.432], [8.026, 9.598, 18.0], [8.074, 0.8, 21.421], [1.079, 3.52, 21.607], [6.324, 8.441, 23.436], [2.83, 4.634, 21.896], [9.827, 5.997, 23.376], [6.329, 3.194, 23.422], [5.2, 0.367, 15.583], [1.918, 2.908, 13.942], [2.727, 3.882, 18.07], [0.693, 4.707, 13.687], [5.988, 0.149, 13.462], [1.211, 9.297, 16.705], [0.348, 8.922, 14.709], [9.481, 1.989, 16.025], [5.513, 2.575, 15.873], [2.299, 5.915, 13.036], [9.173, 6.058, 13.61], [2.468, 2.146, 18.855], [4.056, 3.395, 14.41], [3.128, 7.222, 16.418], [9.736, 4.065, 15.399], [0.573, 0.706, 14.648], [6.356, 2.227, 11.455], [8.31, 10.415, 10.298]]}, "run_times": ["melt and quench of 2 cells with the learned potential PET-MAD, 64 runs (162 atoms): 1,920 to 5,790 s each on 4 vCPUs (AMD EPYC, Intel Xeon).", "r²SCAN relaxation, 128 runs (162 atoms): 92 to 1,271 s each on 16 vCPUs (AMD EPYC, Intel Xeon).", "HSE06 single point, 4 runs (162 atoms): 438 to 804 s each on 16 vCPUs (AMD EPYC, Intel Xeon)."]}